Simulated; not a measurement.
{"formula": "CaAgTeF", "space_group": "P4/nmm", "property": "phonon spectrum", "method": {"name": "harmonic phonons by finite displacements in r²SCAN", "program": "The DFT code for the forces and phonopy 4.13 for the interpolation, with our own scripts for the force constants and sums", "known_error": "In our tests of r²SCAN on insulators without moments, the highest optical frequency at Γ, without any longitudinal shift, was typically 1.3% from the measured one (91 crystals) and the entropy at 298 K 1.2% (62), with nine in ten within about 6 and 4%, but one soft polar mode was 30% too low."}, "notes": ["The force constants are from frozen waves at 8 distinct wavevectors, on a superlattice that is at least 11 Å across.", "The LO–TO splitting is from Born charges and ε∞ found by perturbation theory with r²SCAN.", "The optical frequencies at Γ are without the shift of the longitudinal modes.", "The sums over the modes are given whether or not the crystal survives to each temperature, and leave out anharmonicity and thermal expansion.", "An instability between the calculated wavevectors could be missed, as could a weak one to a uniform strain.", "The Debye temperature is that of a Debye spectrum with the same mean frequency, and can lie far from the usual one, which rests on the sound waves.", "The dispersion's lines are in the reciprocal axes of the conventional cell, and run from Γ up to the wave that doubles the primitive cell. A point with * is interpolated, which is least sure for the lowest branches, and can make a real mode imaginary. At ζ = 0 the longitudinal modes have their shift for that direction.", "The values leave out spin–orbit coupling.", "The remaining notes are on the crystal's structure and ground state.", "r²SCAN puts Cu's and Ag's filled d levels too high, so such a compound's gap is typically 0.6 to 1.1 eV too narrow, and can close.", "With spin–orbit coupling a gap in r²SCAN is usually too narrow, so it needn't be nearer the real one than the gap without."], "values": {"has_imaginary_modes": false, "highest_frequency_cm-1": 385, "optical_frequencies_at_gamma_cm-1": [51, 51, 71, 71, 72, 100, 100, 108, 115, 115, 128, 128, 163, 163, 213, 214, 214, 225, 269, 269, 279], "highest_longitudinal_frequency_at_gamma_cm-1": 385, "frequencies_at_zone_boundary_cm-1": {"Z": [28, 28, 43, 43, 49, 71, 71, 73, 83, 95, 95, 119, 119, 147, 153, 162, 162, 214, 215, 215, 224, 268, 268, 385], "A": [39, 39, 49, 49, 77, 77, 110, 110, 126, 126, 127, 127, 141, 141, 152, 152, 175, 175, 232, 232, 233, 233, 296, 296], "M": [39, 39, 47, 47, 77, 77, 116, 116, 122, 122, 130, 130, 139, 139, 150, 150, 175, 175, 232, 232, 234, 234, 298, 298], "X": [50, 50, 57, 57, 76, 76, 91, 91, 107, 107, 124, 124, 131, 131, 137, 137, 204, 204, 238, 238, 240, 240, 276, 276], "R": [52, 52, 58, 58, 75, 75, 91, 91, 100, 100, 124, 124, 135, 135, 137, 137, 204, 204, 238, 238, 238, 238, 279, 279]}, "dispersion_cm-1": {"(ζ, 0, 0)": {"ζ = 0": [0, 0, 0, 51, 53, 71, 71, 72, 100, 108, 115, 115, 118, 128, 128, 163, 163, 213, 214, 225, 269, 269, 271, 279], "ζ = 1/8*": [20, 23, 34, 57, 61, 71, 73, 74, 101, 105, 114, 117, 117, 128, 133, 161, 174, 200, 215, 225, 265, 267, 274, 279], "ζ = 1/4*": [36, 42, 49, 67, 70, 71, 73, 96, 99, 108, 109, 118, 123, 127, 138, 155, 185, 195, 218, 227, 256, 260, 268, 285], "ζ = 3/8*": [48, 49, 52, 65, 70, 77, 82, 96, 101, 118, 120, 122, 126, 129, 131, 148, 190, 208, 226, 232, 248, 250, 268, 284], "ζ = 1/2": [50, 50, 57, 57, 76, 76, 91, 91, 107, 107, 124, 124, 131, 131, 137, 137, 204, 204, 238, 238, 240, 240, 276, 276]}, "(ζ, ζ, 0)": {"ζ = 0": [0, 0, 0, 51, 53, 71, 71, 72, 100, 108, 115, 115, 118, 128, 128, 163, 163, 213, 214, 225, 269, 269, 271, 279], "ζ = 1/8*": [26, 31, 46, 55, 70, 74, 76, 76, 103, 107, 111, 117, 118, 128, 136, 168, 174, 194, 210, 226, 258, 263, 276, 284], "ζ = 1/4": [35, 48, 54, 67, 74, 74, 97, 99, 108, 109, 120, 121, 123, 130, 136, 170, 198, 200, 200, 228, 230, 249, 284, 292], "ζ = 3/8*": [38, 49, 50, 53, 75, 78, 112, 113, 114, 117, 125, 129, 133, 137, 139, 162, 186, 193, 223, 225, 230, 239, 293, 295], "ζ = 1/2": [39, 39, 47, 47, 77, 77, 116, 116, 122, 122, 130, 130, 139, 139, 150, 150, 175, 175, 232, 232, 234, 234, 298, 298]}, "(0, 0, ζ)": {"ζ = 0": [0, 0, 0, 51, 51, 71, 71, 72, 100, 100, 110, 115, 115, 128, 161, 163, 163, 213, 214, 214, 225, 269, 269, 385], "ζ = 1/8*": [9, 9, 16, 50, 50, 71, 71, 72, 99, 99, 106, 116, 116, 132, 160, 163, 163, 213, 214, 214, 225, 269, 269, 385], "ζ = 1/4*": [18, 18, 31, 48, 48, 71, 71, 72, 97, 97, 97, 117, 117, 138, 158, 162, 162, 214, 214, 214, 225, 269, 269, 385], "ζ = 3/8*": [25, 25, 43, 45, 45, 71, 71, 73, 88, 96, 96, 119, 119, 144, 155, 162, 162, 214, 214, 214, 224, 268, 268, 385], "ζ = 1/2": [28, 28, 43, 43, 49, 71, 71, 73, 83, 95, 95, 119, 119, 147, 153, 162, 162, 214, 215, 215, 224, 268, 268, 385]}}, "density_of_states": {"bin_width_cm-1": 20, "percent_of_modes": [0, 3, 11, 11, 7, 13, 16, 4, 2, 5, 5, 9, 4, 3, 6, 0, 0, 0, 0, 0]}, "mean_frequency_cm-1": 143, "mean_frequency_by_element_cm-1": {"Ag": 78, "Ca": 164, "Te": 99, "F": 232}, "debye_temperature_of_the_mean_frequency_K": 275, "widest_gap_cm-1": 0, "zero_point_energy_meV_per_atom": 26.7, "vibrational_free_energy_meV_per_atom": {"50 K": 26, "100 K": 20, "200 K": -4, "298 K": -38, "600 K": -189, "1000 K": -448}, "vibrational_entropy_J_per_K_mol_atoms": {"50 K": 5.8, "100 K": 15.3, "200 K": 29.4, "298 K": 38.6, "600 K": 55.6, "1000 K": 68.3}, "isochoric_heat_capacity_J_per_K_mol_atoms": {"50 K": 9.8, "100 K": 17.5, "200 K": 22.4, "298 K": 23.7, "600 K": 24.6, "1000 K": 24.8}, "isochoric_specific_heat_at_298_K_J_per_g_K": 0.322, "mean_on_site_force_constant_N_per_m": {"Ag": 46, "Ca": 71, "Te": 84, "F": 63}, "rms_displacement_along_one_axis_at_298_K_Å": {"Ag": 0.138, "Ca": 0.108, "Te": 0.102, "F": 0.109}, "rms_displacement_along_one_axis_at_0_K_Å": {"Ag": 0.049, "Ca": 0.054, "Te": 0.04, "F": 0.065}, "rms_displacement_by_axis_at_298_K_Å": {"Ag": {"c": 0.142, "perpendicular to c": 0.136}, "Ca": {"c": 0.119, "perpendicular to c": 0.103}, "Te": {"c": 0.1, "perpendicular to c": 0.104}, "F": {"c": 0.109, "perpendicular to c": 0.109}}}, "structure": {"origin_choice": 2, "cell": {"a": 4.147, "c": 9.682}, "sites": [["Ag", "2a", 0.75, 0.25, 0], ["Ca", "2c", 0.25, 0.25, 0.375], ["Te", "2c", 0.25, 0.25, 0.79], ["F", "2b", 0.75, 0.25, 0.5]], "relaxed_in": "r²SCAN", "starting_structure": "a calculated one from the Alexandria database"}, "ground_state": {"method": "r²SCAN", "program": "dft", "energy_above_hull_meV_per_atom": 38, "magnetic_order": "none"}, "notes_on_the_results": {"notes": ["The zone's boundary is listed only where a wave doubles the cell. The softest mode there has 75% of its kinetic energy on Ag and 24% on Te, and moves the atoms mostly perpendicular to c. Ag moves furthest.", "The spectrum has no gap wider than 6 cm⁻¹."]}, "run_times": {"this_property": ["r²SCAN single point, 9 runs (8 atoms, 128 k-points): 12 to 36 s each on 4 vCPUs (Intel Xeon), summing to 4.3 min.", "r²SCAN single point, 23 runs: from 6 s (16 atoms, 64 k-points) to 47 s (32 atoms, 32 k-points) on 16 vCPUs, summing to 9.5 min.", "r²SCAN DFPT permittivity and Born charges with their ground state (8 atoms, 100 k-points, further k-points of its own for the field's response): 71 s on 4 vCPUs (Intel Xeon).", "phonopy, phonon spectrum and thermal properties from given force constants (8 atoms): 1 s on 4 vCPUs (AMD EPYC).", "phonopy, phonon density of states from given force constants (8 atoms): 1 s on 4 vCPUs (AMD EPYC).", "phonopy, phonon dispersion from given force constants (8 atoms): 1 s on 4 vCPUs (AMD EPYC).", "Together these used 2.9 vCPU-hours."]}}